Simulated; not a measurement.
{"formula": "Cs2SnSbH", "space_group": "P2_1/m", "property": "spin–orbit splittings at the band edges", "method": {"name": "r²SCAN with spin–orbit coupling", "program": "dft", "known_error": "In our tests on 11 semiconductors with no atom heavier than tellurium, r²SCAN's split-off energies were typically 5% under the measured ones (in Carrier and Wei, arXiv:cond-mat/0403409), while its gaps are usually too narrow, and its spin splittings have had only one test against measurement (Sakano et al., arXiv:1205.3005)."}, "notes": ["The bands, and so the gap, were made self-consistent with spin–orbit coupling, with no atom moved.", "The crystal has an inversion, which with time reversal keeps every level twofold, so no band's spins are split.", "Coordinates of k are in the reciprocal axes of the conventional cell.", "The remaining notes are on the crystal's structure and ground state.", "Without spin–orbit coupling, a narrow gap in r²SCAN+rVV10 of a compound of Sb, Te, Hg or Tl can be too wide as well as too narrow."], "values": {"r²SCAN_gap_without_the_coupling_eV": 0.77, "r²SCAN_gap_with_the_coupling_eV": 0.74, "valence_top_at": "near k = (0.42, 0, −0.46)", "conduction_bottom_at": "near k = (0.38, 0, −0.46)", "valence_spin_splitting_meV": 0, "valence_spin_splitting_coefficient_α_eV_Å": 0, "conduction_spin_splitting_meV": 0, "conduction_spin_splitting_coefficient_α_eV_Å": 0}, "structure": {"cell": {"a": 7.366, "b": 4.527, "c": 11.55, "beta": 100.12}, "sites": [["Cs", "2e", 0.2044, 0.25, 0.4134], ["Cs", "2e", 0.7078, 0.25, 0.9361], ["Sn", "2e", 0.6717, 0.25, 0.3087], ["Sb", "2e", 0.1599, 0.25, 0.7908], ["H", "2e", 0.4508, 0.25, 0.207]], "relaxed_in": "r²SCAN+rVV10", "starting_structure": "a calculated one from the Alexandria database"}, "ground_state": {"method": "r²SCAN+rVV10", "program": "dft", "energy_above_hull_meV_per_atom": 0, "magnetic_order": "none"}, "notes_on_the_results": {"notes": ["Without the coupling, neither edge is a threefold level that lies clear of the other bands, so no split-off energy is given."]}, "run_times": {"this_property": ["r²SCAN single point, 2 runs (10 atoms): 10 s (24 k-points) and 25 s (100 k-points) on 4 vCPUs (Intel Xeon).", "r²SCAN single point with band energies (10 atoms, 72 k-points, bands at 94 k-points): 19 s on 16 vCPUs (Intel Xeon).", "r²SCAN single point with band energies, 3 runs (10 atoms, 72 k-points): from 21 s (bands at 11 k-points) to 32 s (bands at 21 k-points) on 4 vCPUs (Intel Xeon), summing to 82 s.", "r²SCAN+SOC single point with band energies (10 atoms, 36 k-points, with a search for the band edges over many further k-points): 18 s on 16 vCPUs (Intel Xeon).", "Together these used 18 vCPU-minutes."]}}